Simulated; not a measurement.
{"formula": "Ge3SiO8", "space_group": "P3_221", "property": "a calculation that gave no result", "of": {"calculation": "a search for hops in a learned potential", "settings": {"ion": "O", "by": "vacancy"}}, "method": {"name": "a search for hops in a learned potential, for the crystal as relaxed in r²SCAN", "program": "UPET 0.3.1, and the DFT code"}, "notes": ["The remaining notes are on the crystal's structure and ground state.", "The gap in r²SCAN is typically 20 to 30% too narrow, by our tests."], "structure": {"cell": {"a": 9.944, "c": 5.6}, "sites": [["Ge", "3a", 0.2703, 0, "2/3"], ["Ge", "6c", 0.2274, 0.73, 0.0142], ["Si", "3a", 0.7774, 0, "2/3"], ["O", "6c", 0.0523, 0.7101, 0.109], ["O", "6c", 0.0579, 0.1987, 0.0944], ["O", "6c", 0.1476, 0.4494, 0.4339], ["O", "6c", 0.1943, 0.5485, 0.9233]], "relaxed_in": "r²SCAN", "starting_structure": "an ordered model of a disordered alloy, made by putting other elements into a structure from the Materials Project or the Crystallography Open Database and relaxing it with the learned potential PET-OMat"}, "ground_state": {"method": "r²SCAN", "program": "dft", "energy_above_hull_meV_per_atom": 51, "magnetic_order": "none"}, "notes_on_the_results": {"notes": ["No barrier is given for O by vacancies, since the search in the learned potential failed to reach the saddle of a hop that may decide the barrier, and a second search, in PET-OMat, gave no sound path either. So DFT had no sound path to calculate. The search ran in the learned potential PET-MAD, in a supercell of 72 atoms that repeats every 9.9 Å, with the crystal's lattice held. The vacancy and its saddles were then relaxed again in a cell of 216 atoms (15.0 Å), whose energies are given. The potential has no notion of charge. The vacancy is lowest at O3. It is 0.01 eV higher at O4, 0.92 eV higher at O1 and 1.08 eV higher at O2. Energies are counted from the vacancy's lowest form. The vacancy's lowest hops are one from O3 to O4, of 3.50 Å, with its saddle at 3.04 eV (4.19 in the smaller cell); one from O3 to O4, of 2.79 Å, at 3.60 eV in the smaller cell; one from O3 to O4, of 2.87 Å, at 3.79 eV; one from O1 to O1, of 2.67 Å, at 4.03 eV; one from O1 to O2, of 2.60 Å, at 4.08 eV in the smaller cell. A saddle that is given only for the smaller cell couldn't be followed into the larger. Of 32 candidate hops, 20 were followed to a saddle, and 3 of those proved to be several hops in a row. As the potential relaxes them, without DFT, the hops that it followed to a saddle cross the crystal along a, or along a like direction in a separate row at 3.60 eV, which is at best an upper limit. That figure doesn't count as a value. Halfway along, and roughly relaxed by the potential in the smaller cell, 3 hops whose saddles weren't reached lie at 0.51 eV (though its saddle is probably over 0.92), 2.11 eV and 2.81 eV. The search broke down there, so that is no result. Their bands had their highest images at 11.81 eV, 18.45 eV and 5.86 eV when given up, which is no result either. The search was then repeated with PET-OMat as the potential. As the potential relaxes them, without DFT, the hops that it followed to a saddle cross the crystal along c at 3.38 eV, which is at best an upper limit. That figure doesn't count as a value. Halfway along, and roughly relaxed by the potential in the smaller cell, one hop whose saddle wasn't reached lies at 1.37 eV (though its saddle is probably over 2.38). The search broke down there, so that is no result. Its band had its highest image at 3.09 eV when given up, which is no result either. Every barrier, place, length and energy here, but the perfect crystal's, comes from structures that the learned potential relaxed and DFT didn't. Fixed settings of the search for hops, unless a run says otherwise: BFGS relaxes the defect's forms to 0.015 eV/Å or for 150 steps, whichever comes first. A band starts with 5 to 9 images between its ends, and has springs of 1 eV/Å² and the improved tangent. FIRE moves it to 0.3 eV/Å or for 25 steps, and then, with its top image climbing and looser limits for the others, to 0.04 eV/Å or for 80 steps. A band that passes a resting place is split there. A top image that hasn't settled is then moved on its own, by BFGS. A hop is given up if its ends relax to other places, if over 0.12 eV/Å is left on its top image, or if an atom jumps over 2.2 Å between images. In a larger cell BFGS relaxes each form and saddle to 0.01 eV/Å or for 110 steps, with a saddle kept from moving along its band. Any band still running 120 minutes into the search is stopped, and so is any relaxation at 180 minutes. Within one search, any second potential only recalculates the energies, with no atom moved, and its figures aren't given here."]}, "run_times": {"this_calculation": ["The learned potential PET-MAD, relaxations and nudged elastic bands for a vacancy's hops (71 atoms, at least 20 paths, minima and saddles relaxed again with 215 atoms): 95 min on 16 vCPUs (AMD EPYC).", "The learned potential PET-OMat, relaxations and nudged elastic bands for a vacancy's hops (71 atoms, at least 19 paths, minima and saddles relaxed again with 215 atoms): 48 min on 16 vCPUs (AMD EPYC).", "Together these used 38 vCPU-hours."]}}